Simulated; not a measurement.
{"formula": "BaAg2CrS4", "space_group": "I222", "property": "electronic permittivity and Born charges", "method": {"name": "HSE06 perturbation theory, with the ions held, on the structure from r²SCAN, in its magnetic order", "program": "dft", "known_error": "In our tests of HSE06 on 15 magnetic insulators, beside four in which it gave no value or didn't finish, the electronic permittivity was typically 6% from the measured one, and no crystal's mean error was much over 10%, except in two compounds of Eu, whose values were 20 and 51% too high."}, "notes": ["The indices and the reflectance, at normal incidence, hold well below the gap and above the vibrations, and the polarisability is by Clausius and Mossotti's relation. A single permittivity is a mean over directions, and the single index and the reflectance follow from the mean electronic permittivity. The principal indices are listed lowest first, and the birefringence is their spread.", "Tensors have x along a and y in the plane of a and b, and a Born tensor is that of the atom at its site's listed position, with a row for each direction of the field.", "The structure's stability wasn't tested in HSE06.", "The remaining notes are on the crystal's structure and ground state.", "r²SCAN can choose the wrong magnetic order, or give one to a crystal that really has none."], "caution": "Some of these results are doubtful; see the notes after them.", "values": {"electronic_permittivity": 7.43, "refractive_index": 2.73, "principal_refractive_indices": [2.601, 2.772, 2.801], "birefringence": 0.2, "reflectance_below_the_gap": 0.215, "electronic_polarisability_Å3_per_formula_unit": 30.5, "electronic_permittivity_tensor": [[7.84, 0, 0], [0, 7.69, 0], [0, 0, 6.76]], "born_charges_e": [{"site": "Ag", "mean": 1.02, "tensor": [[1.05, -0.03, 0], [0.17, 1.27, 0], [0, 0, 0.73]]}, {"site": "Ba", "mean": 2.96, "tensor": [[2.44, 0, 0], [0, 3.2, 0], [0, 0, 3.25]]}, {"site": "Cr", "mean": 3.36, "tensor": [[4.02, 0, 0], [0, 2.81, 0], [0, 0, 3.26]]}, {"site": "S", "mean": -2.09, "tensor": [[-2.14, 0.56, -0.32], [0.71, -2.14, 0.65], [-0.57, 0.69, -1.99]]}]}, "structure": {"cell": {"a": 6.543, "b": 7.079, "c": 8.098}, "sites": [["Ag", "4i", 0, 0, 0.3138], ["Ba", "2b", 0.5, 0, 0], ["Cr", "2d", 0, 0.5, 0], ["S", "8k", 0.1844, 0.3134, 0.1577]], "relaxed_in": "r²SCAN", "starting_structure": "a calculated one from the Open Quantum Materials Database"}, "ground_state": {"method": "r²SCAN", "program": "dft", "energy_above_hull_meV_per_atom": 73, "magnetic_order": "ferromagnetic", "kind_of_order_is_decided_in_this_method": false}, "notes_on_the_results": {"notes": ["Those differ slightly, which adds to the error of any difference between the runs, and can by itself fail a check.", "The field's first k-mesh was too coarse, so HSE06's response is from a finer one.", "Where the gap without exact exchange is narrow or closed, as it is here, HSE06's electronic permittivity can be far off.", "The remaining notes are on the crystal's structure and ground state.", "The magnetic order is undecided, since the lowest states are too close to rank with confidence.", "Calculated moments can open a gap as narrow as this crystal's in one that is really a metal, as r²SCAN's do in TaSe₂, though a real gap may also be wider."]}, "run_times": {"this_property": ["HSE06 single point (8 atoms, 45 k-points, spin-polarised): 40 s on 16 vCPUs (Intel Xeon).", "HSE06 DFPT permittivity and Born charges with their ground state (8 atoms, 45 k-points, spin-polarised): 29 min on 32 vCPUs (Intel Xeon).", "PBEsol+U single point, 9 runs (8 atoms, spin-polarised): from 6 s (3×3×3 k-mesh, light settings) to 50 s (500 k-points) on 4 vCPUs (Intel Xeon), summing to 2.6 min.", "PBEsol+U search for the lowest filling of the orbitals, 2 runs (8 atoms, 16 k-points, spin-polarised, light settings): 8 to 29 s each on 4 vCPUs (Intel Xeon).", "PBEsol+U single point with band energies, 2 runs (8 atoms, 500 k-points, spin-polarised): 24 s (bands at 622 k-points) and 33 s (bands at 188 k-points) on 16 vCPUs.", "PBEsol+U single point with band energies, 2 runs (8 atoms, 500 k-points, spin-polarised): 58 s (bands at 22 k-points) and 65 s (bands at 19 k-points) on 4 vCPUs (Intel Xeon).", "HSE06 DFPT permittivity and Born charges with their ground state (8 atoms, 192 k-points, further k-points of its own for the field's response, spin-polarised): 17 min on 32 vCPUs (Intel Xeon).", "Together these used 25 vCPU-hours."]}}